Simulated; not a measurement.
{"formula": "Y4PtIn3", "space_group": "P4/mmm", "property": "electric field gradients and quadrupole couplings", "method": {"name": "r²SCAN", "program": "dft", "known_error": "These runs use the DFT code's usual PAW data, as the ground state did."}, "notes": ["The gradients are for atoms at rest. Vzz is the tensor's principal value of largest size. A coupling is the size of eQVzz/h, for the isotope's tabulated quadrupole moment Q (Stone, IAEA, INDC(NDS)-0833, 2021). A site's number counts its element's sites in the structure's order.", "Spin–orbit coupling is left out, which can move the gradients at and beside Pt and In. In our tests it moved some heavy elements' by next to nothing, and Bi's in Bi₂Se₃ by over half.", "We haven't compared a gradient at Pt with measurement, so the known error doesn't cover it.", "The gradients are those of the magnetic state, whose order, uneven filling of the orbitals or slight distortion can give a site a gradient or an asymmetry that the structure's symmetry forbids. Where it makes a site's atoms differ, the largest is given. An NQR line leaves out the hyperfine field of that order, which would split it."], "caution": "The crystal's structure or ground state is in some doubt; see the notes after the results.", "structure": {"cell": {"a": 3.519, "c": 16.293}, "sites": [["Y", "2g", 0, 0, 0.1034], ["Y", "2g", 0, 0, 0.368], ["Pt", "1c", 0.5, 0.5, 0], ["In", "1d", 0.5, 0.5, 0.5], ["In", "2h", 0.5, 0.5, 0.2381]], "relaxed_in": "r²SCAN", "starting_structure": "a calculated one from the Alexandria database"}, "values": {"sites": {"Y1": {"Vzz_1e21_V_per_m2": 1.33, "asymmetry": 0.0}, "Y2": {"Vzz_1e21_V_per_m2": 0.65, "asymmetry": 0.0}, "Pt": {"Vzz_1e21_V_per_m2": 3.98, "asymmetry": 0.0, "Vzz_axis": "along c"}, "In1": {"Vzz_1e21_V_per_m2": -10.7, "asymmetry": 0.0, "isotope": "115In", "quadrupole_coupling_size_MHz": 199, "highest_NQR_line_MHz": 33.2}, "In2": {"Vzz_1e21_V_per_m2": -9.81, "asymmetry": 0.0, "isotope": "115In", "quadrupole_coupling_size_MHz": 183, "highest_NQR_line_MHz": 30.5}}}, "ground_state": {"method": "r²SCAN", "program": "dft", "energy_above_hull_meV_per_atom": 54, "magnetic_order": "antiferromagnetic", "kind_of_order_is_decided_in_this_method": false}, "notes_on_the_results": {"notes": ["By Löwdin's projections in the DFT code, Pt's d orbitals hold 9.03 electrons, and dxy + dx²−y² − (dxz + dyz)/2 − dz² is −0.03, with z along the axis of Vzz. These counts move charge from anions to cations, so they compare only between sites with like neighbours, and to about 0.03 electron. A positive imbalance makes Vzz more positive, but uneven p orbitals, which aren't counted, often outweigh it.", "The gradient at Pt is what is left of large parts that cancel.", "At Y1, Y2, In1 and In2, a coarser mesh of k-points may change the gradient by up to a quarter, or by 0.04 × 10²¹ V/m² where it is small.", "The remaining notes are on the crystal's structure and ground state.", "The magnetic order is undecided, since the lowest states are too close to rank with confidence. Only some starts reach its moments, and DFT often gives such a metal moments that the real one lacks, so this one's may not be real."]}, "run_times": {"this_property": ["r²SCAN single point with electric field gradients (8 atoms, 1,944 k-points, spin-polarised): 1.7 min on 16 vCPUs (Intel Xeon).", "r²SCAN single point with electric field gradients on a coarser k-mesh as a check (8 atoms, 900 k-points, spin-polarised): 3.2 min on 4 vCPUs (Intel Xeon).", "r²SCAN single point (8 atoms, 484 k-points, spin-polarised): 1.9 min on 4 vCPUs (AMD EPYC).", "Together these used 47 vCPU-minutes."]}}